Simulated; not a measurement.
{"formula": "NaZn2GaS4", "space_group": "I-42m", "property": "band gap", "method": {"name": "HSE06, without phonons or spin–orbit coupling, but for the values that name the coupling", "program": "dft", "known_error": "In our tests on 150 semiconductors to which it gave 1 to 4 eV, HSE06 missed the measured gap by 0.3 eV on average, and was up to about 1 eV too narrow in ionic ones."}, "values": {"band_gap_eV": 3.34, "gap_type": "direct", "valence_top_at": "Γ", "conduction_bottom_at": "Γ", "least_direct_gap_eV": 3.34, "band_gap_with_spin_orbit_eV": 3.33}, "structure": {"cell": {"a": 5.712, "c": 10.401}, "sites": [["Na", "2a", 0, 0, 0], ["Zn", "4d", 0, 0.5, 0.25], ["Ga", "2b", 0, 0, 0.5], ["S", "8i", 0.2237, 0.2237, 0.3668]], "relaxed_in": "r²SCAN", "starting_structure": "a calculated one from the Alexandria database"}, "ground_state": {"method": "r²SCAN", "program": "dft", "energy_above_hull_meV_per_atom": 48, "band_gap_eV": 2.69, "magnetic_order": "none"}, "notes_on_the_results": {"notes": ["The gap with spin–orbit coupling is HSE06's, less the 0.01 eV that the coupling takes from the gap in r²SCAN on this structure."]}, "run_times": {"this_property": ["HSE06 single point with band energies (8 atoms, 75 k-points, bands at 3 k-points): 14 s on 16 vCPUs (AMD EPYC).", "r²SCAN+SOC single point with band energies (8 atoms, 75 k-points, with a search for the band edges over many further k-points): 28 s on 16 vCPUs (Intel Xeon).", "Together these used 11 vCPU-minutes.", "Of these, the runs added for a study of the band edges with spin–orbit coupling (methods run: r²SCAN+SOC) used 7.5 vCPU-minutes.", "A calculation may also rest on runs that weren't added for it."]}}